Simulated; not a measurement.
{"formula": "Pd2CuZn3", "space_group": "P-3m1", "property": "optical response and colour of a metal", "method": {"name": "r²SCAN", "program": "dft", "known_error": "In our tests on 21 metals, its reflectance near 633 nm missed the measured one by 4 percentage points in the median, but by 19 to 28 in copper, TiN and AuAl₂, and in an earlier test by 38 in VN."}, "notes": ["The spectrum is that of independent particles, without local fields or spin–orbit coupling. The free electrons' damping isn't calculated, but taken as 0.1 eV. The transitions between bands are smeared by 0.1 eV, and their lifetimes, which would smooth peaks and dips, are left out.", "A reflectance is a flat surface's at normal incidence, and the colour is that of its mirror reflection in daylight. They and ε are means over polarisations. The film is free-standing and has that mean ε, and the sunlight is AM1.5G. The sphere is far smaller than the wavelength, and a value for a range is a mean over photon energy.", "The lowest plasmon is taken as the first energy at which ε₁ rises through zero with an ε₂ under 2, or under 5 if that zero is sharp. The strongest peak of energy loss can lie far higher. Over 8 eV ε₁ often grazes zero, so the plasmon can be many eV wide, and another zero could have counted. Its energy hasn't been tested against measurement."], "caution": "The crystal's structure or ground state is in some doubt; see the notes after the results.", "structure": {"cell": {"a": 4.243, "c": 10.405}, "sites": [["Pd", "1a", 0, 0, 0], ["Pd", "1b", 0, 0, 0.5], ["Pd", "2d", "1/3", "2/3", 0.17], ["Cu", "2d", "1/3", "2/3", 0.6669], ["Zn", "2c", 0, 0, 0.2533], ["Zn", "2d", "1/3", "2/3", 0.4184], ["Zn", "2d", "1/3", "2/3", 0.9141]], "relaxed_in": "r²SCAN", "starting_structure": "a calculated one from the Alexandria database"}, "values": {"unscreened_plasma_energy_of_free_electrons_eV": 7.24, "least_unscreened_plasma_energy_over_polarisations_eV": 6.69, "polarisation_of_plasmon_and_onset": "across c", "lowest_plasmon_eV": 12.85, "interband_onset_eV": null, "reflectance_percent": {"450 nm": 46, "550 nm": 71, "633 nm": 86, "650 nm": 89}, "permittivity_at_633_nm": {"ε1": -12, "ε2": 3.4}, "interband_ε2": {"0.5 eV": 120, "0.75 eV": 31, "1 eV": 12, "1.25 eV": 5.1, "1.5 eV": 2.8, "2 eV": 2.9, "3 eV": 5.5, "5 eV": 6.4}, "plasmonic_quality_−ε1/ε2_at_633_nm": 3.5, "colour_CIELAB": {"L*": 87, "a*": 5, "b*": 23, "C*": 24}, "sunlight_absorbed_by_an_opaque_piece_percent": 20, "daylight_through_a_10_nm_film_percent": 56, "width_of_hyperbolic_range_eV": 0.0, "absorption_of_a_small_sphere_in_water_um2_per_um3": {"400 to 700 nm": 37, "700 to 1350 nm": 0.93}, "mean_interband_ε2_from_800_to_2500_nm": 23}, "ground_state": {"method": "r²SCAN", "program": "dft", "energy_above_hull_meV_per_atom": 23, "magnetic_order": "none"}, "notes_on_the_results": {"notes": ["The free electrons' plasma energy is 7.24 eV (7.5 across c and 6.7 along c). The plasmon is given for light polarised across c, where the crystal conducts best. That polarisation's ε₁ first rises through zero at 3.32 eV, but with an ε₂ of 5.7 that is too damped to count as a plasmon. The lowest zero that is sharp, or has little loss, is the plasmon at 12.85 eV.", "Up to 8 eV, the mean ε₂ of the transitions between bands has a local peak of 8.4 at 4.5 eV. For light polarised across c, the ε₂ of the transitions between bands is already over 1 at 0.3 eV, the lowest energy that is looked at, so no onset is given. A clear window, in which it stays under 1 just above the plasmon, is looked for only where the plasmon lies under 5 eV.", "Between 0.5 and 5 eV, a small sphere of it in water absorbs with its most prominent peak at 2.43 eV, where its cross-section for each volume is 54 μm² per μm³ and ε is −4.4 + 4.6i for the polarisation that absorbs most. By 5 eV that cross-section has risen further, to 74. The sphere's plasmon needs ε₁ near −3.5 and a small ε₂.", "From 3.33 eV to 3.50 eV, ε₁ is negative for one polarisation and positive for another, and that is the widest of several such stretches. But to count as hyperbolic it has to be larger in size than ε₂ in both, and no such range is 0.05 eV wide. Within that stretch it comes nearest at 3.42 eV, where ε is 0.45 + 6.0i across c and −0.42 + 5.1i along c.", "The remaining notes are on the crystal's structure and ground state.", "Another structure of this formula, one from Alexandria in space group P4/mmm, lies 8 meV per atom below the crystal."]}, "run_times": {"this_property": ["r²SCAN single point with independent-particle optics (12 atoms, 450 k-points, 165 bands, k·p interpolation between the k-points): 87 s on 4 vCPUs (AMD EPYC)."]}}